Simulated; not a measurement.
{"formula": "Y2Au4InGa3", "space_group": "P-4m2", "property": "Mössbauer parameters", "of": {"nucleus": "197Au"}, "method": {"name": "r²SCAN", "program": "dft", "known_error": "Those of linear gold(I) were 11 to 38% too small, and those of square-planar gold(III) up to 1.9 mm/s off, most of all where the measured one is near zero."}, "notes": ["Spin–orbit coupling is left out, which can move the gradients at and beside Au and In. In our tests it moved some heavy elements' by next to nothing, and Bi's in Bi₂Se₃ by over half.", "The line was fitted to shifts from −1.47 to +2.45 mm/s, so one outside that range may be further off."], "caution": "Some of these results are doubtful; see the notes after them.", "structure": {"cell": {"a": 4.279, "c": 11.112}, "sites": [["Y", "2g", 0, 0.5, 0.2361], ["Au", "1a", 0, 0, 0], ["Au", "1b", 0.5, 0.5, 0], ["Au", "2g", 0, 0.5, 0.6497], ["In", "1c", 0.5, 0.5, 0.5], ["Ga", "1d", 0, 0, 0.5], ["Ga", "2g", 0, 0.5, 0.8701]], "relaxed_in": "r²SCAN", "starting_structure": "a calculated one from the Alexandria database"}, "values": {"sites": {"Au1": {"isomer_shift_mm_per_s": null, "quadrupole_splitting_mm_per_s": -0.68, "Vzz_1e21_V_per_m2": -6.37, "asymmetry": 0, "Vzz_axis": "along c"}, "Au2": {"isomer_shift_mm_per_s": null, "quadrupole_splitting_mm_per_s": -0.7, "Vzz_1e21_V_per_m2": -6.63, "asymmetry": 0, "Vzz_axis": "along c"}, "Au3": {"isomer_shift_mm_per_s": null, "quadrupole_splitting_mm_per_s": -0.46, "Vzz_1e21_V_per_m2": -4.33, "asymmetry": 0.25, "Vzz_axis": "along c (towards a neighbouring Ga)"}}}, "ground_state": {"method": "r²SCAN", "program": "dft", "energy_above_hull_meV_per_atom": 29, "magnetic_order": "none"}, "notes_on_the_results": {"notes": ["The parameters are for atoms at rest. Velocities are for the γ ray of 77.3 keV. The splitting has the sign of eQVzz, for the ground level's tabulated quadrupole moment Q of +547 mb (Stone, IAEA, INDC(NDS)-0833, 2021). A site's number counts its element's sites in the structure's order.", "At Au1 the isomer shift comes out as +2.87 mm/s.", "At Au2 the isomer shift comes out as +2.87 mm/s.", "At Au3 the isomer shift comes out as +4.24 mm/s.", "At Au3, a coarser mesh of k-points changes the quadrupole splitting by 0.03 mm/s.", "By Löwdin's projections in the DFT code, Au1's d orbitals hold 9.59 electrons, and dxy + dx²−y² − (dxz + dyz)/2 − dz² is +0.03, with z along the axis of Vzz; Au2's d orbitals hold 9.59 electrons, and dxy + dx²−y² − (dxz + dyz)/2 − dz² is +0.03, with z along the axis of Vzz; Au3's d orbitals hold 9.57 electrons, and dxy + dx²−y² − (dxz + dyz)/2 − dz² is +0.02, with z along the axis of Vzz. These counts move charge from anions to cations, so they compare only between sites with like neighbours, and to about 0.03 electron. A positive imbalance makes Vzz more positive, but uneven p orbitals, which aren't counted, often outweigh it.", "The isomer shift is against a source in Pt, from the density at the nucleus by a straight line that is fitted to the measured shifts of 12 sites. It misses those by nearly a fifth of their range, so the shift isn't given as a value."]}, "run_times": {"this_property": ["r²SCAN single point with electric field gradients (10 atoms, 1,960 k-points): 3.1 min on 4 vCPUs (Intel Xeon).", "r²SCAN single point with electric field gradients on a coarser k-mesh as a check (10 atoms, 968 k-points): 82 s on 4 vCPUs (Intel Xeon).", "r²SCAN single point (10 atoms, 432 k-points): 43 s on 4 vCPUs (AMD EPYC).", "Together these used 21 vCPU-minutes."]}}